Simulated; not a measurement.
{"formula": "V2RuGe", "space_group": "Ama2", "property": "magnetic ground state among collinear orders", "method": {"name": "r²SCAN", "program": "dft", "known_error": "On metals of V to Ni other than oxides and halides in our tests, it told rightly whether a magnet has a net moment or is an antiferromagnet in 82 of 96, made strong magnets' net moments 14% too large on average, and gave moments to 13 of 22 that have no magnetic order. Its competing phases and elements may have used any of our builds. Put on one zero, their energies agreed within 0.13 meV per atom in nine of ten, but about one magnetic run in fifty ended in another state."}, "notes": ["The moments are spins alone, and a site's is that within a sphere whose radius is about 0.4 of its atom's shortest bond.", "A label such as V1 counts that element's sites, in the structure's order.", "Plain r²SCAN's moments in the antiferromagnetic metals that we tested were about right where the measured ones are large, but 1 to 2 μB too high where those are about 2 μB or less. Plain r²SCAN also gives moments, small or large, to many metals that have no magnetic order."], "caution": "Some of these results are doubtful; see the notes after them.", "structure": {"cell": {"a": 4.673, "b": 6.759, "c": 6.72}, "sites": [["V", "4a", 0, 0, 0], ["V", "4b", 0.25, 0.1169, 0.3761], ["Ru", "4b", 0.25, 0.3686, 0.1237], ["Ge", "4b", 0.25, 0.251, 0.7464]], "relaxed_in": "r²SCAN", "starting_structure": "a calculated one, made by putting other elements into a structure from the Materials Project or the Crystallography Open Database and relaxing it with the learned potential PET-OMat"}, "values": {"magnetic_order": "antiferromagnetic", "kind_of_order_is_decided_in_this_method": false, "net_moment_μB_per_formula_unit": 0.0, "site_moments_μB": {"V1": [0.47, -0.47]}, "list_of_orders": [{"order": "the ground state's order (spins opposed in all of the V1–V1 pairs at 2.33 Å and none at 4.76 Å)", "energy_meV_per_magnetic_atom": -5.2}, {"order": "spins opposed in all of the V1–V1 pairs at 2.33 Å and all at 4.76 Å (0.3 μB on V)", "energy_meV_per_magnetic_atom": -1.7}, {"order": "no moments", "energy_meV_per_magnetic_atom": 0}]}, "ground_state": {"method": "r²SCAN", "program": "dft", "energy_above_hull_meV_per_atom": 14}, "notes_on_the_results": {"notes": ["By their coarse meshes of k-points, the list's energies can be several meV off.", "The magnetic order is undecided, since the lowest states are too close to rank with confidence. The values are for one of them. Spins are opposed in all of the V1–V1 pairs at 2.34 Å. The spins form alternating (100) layers, 2.3 Å apart. DFT often gives a metal weak moments that the real one lacks, so this one's may not be real.", "This is the lowest state found from nine collinear starts. The list's distances and energies, per magnetic atom, are from rougher runs with fewer k-points, on the structure relaxed from parallel spins. With the two compared states relaxed and with the full k-points, this state lies 4.0 meV per magnetic atom below the state without moments. The atoms that count as magnetic here are half of the V."]}}